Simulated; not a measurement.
{"step": "Al(CH3CH(CH2)CH3)3* → Al(CH3CH(CH2)CH3)2* + CH3CH(CH2)CH3*", "covered_by": "I*, 11 in the cell, or 5.4 a nm²", "abbreviations": {"CH3CH(CH2)CH3": "isobutyl, C4H9"}, "face": "Al₃Sc(111)", "about": "Part of a network of reactions for the thermal atomic layer deposition of Al3Sc on itself. The slab was cut from the crystal at rev-vdW-DF2's lattice (a = 4.094 Å), and is 7.3 Å thick, with its lowest 50% of atoms held and Al and Sc outermost. In rev-vdW-DF2 it had the lowest surface energy of 9 endings of 5 low-index faces that aren't polar, each in its smallest cell, at chemical potentials midway between those of the film's equilibria with its two neighbouring solids. In rev-vdW-DF2's tests of this slab with Cl, CO and an adatom, a finer k-mesh than the energies' moved an energy of adsorption by up to 0.03 eV (2.3%), a wider cell (where the site was the same) by 0.04 eV (2.8%), and more held layers by 0.11 eV (7.6%), where the percentages are of those energies' mean size.", "method": "Plane-wave PAW DFT in our DFT code. rev-vdW-DF2 made the structures and vibrations, from starts that learned potentials proposed, and r²SCAN+rVV10, optB88-vdW and RPBE are single points on those structures. optB88-vdW is close kin to rev-vdW-DF2, so their agreement shows little. RPBE has no dispersion, so it binds large fragments too weakly, to the slab and to each other. A star marks what is adsorbed. Energies are electronic, with no zero-point energy unless they say so. PET-MAD ran with D3 dispersion. The slab is Al84Sc28, with its lowest 56 atoms held, in a cell of 2.03 nm² by 30 Å, with a dipole correction. Its k-mesh is 2×2 shifted for structures and 2×2 shifted for energies, which are extrapolated from a Gaussian smearing of 0.2 eV. Each energy had a search for lower electronic states. rev-vdW-DF2's also tested for a magnet, and the other methods have spin only where it found one. In a bond or a structure the slab's atoms are marked (s) and the layer's (l), and z is from the slab's highest atom under the layer alone. Atoms count as bonded within 1.22 times the sum of their covalent radii plus 0.1 Å, and hollows of different stacking aren't told apart. Wavenumbers are with the slab held still, so by the reduced mass the stretch of a bond to one of its atoms is too low, by up to about half where that atom is much the lighter. The layer is held still too, so the stretch of a heavy atom's bond to one of its light atoms can be several times too low. The layer's copies are spectators, and whatever the equation names is added to them. Every structure has that same count, which stay whole on the slab but are arranged anew, and its energy is taken against the layer alone, as its own search arranged it, which needn't be the lowest way. What is added can squeeze the spectators into the rest of a small cell, which can cost more than on a wide face at this coverage. Only a metal atom that is added, bare or in a complex, may bond to spectators, and not if one of its ligands is their like. Any other bond to one counts as another species, and so as another step. Whether such a layer would form, or last at a process's temperature, isn't tested here. Each reactant and product is at its lowest found, in a cell of its own with the whole layer. But Al(CH3CH(CH2)CH3)3* was sought by landing the free molecule, so a lower form may lie behind a barrier. A path may pass through such a form, and the values still count from the given one.", "the_layer_alone_in_rev-vdW-DF2": {"copies_by_their_bonds": {"I to 2 Al and 1 Sc": 6, "I to 1 Al and 1 Sc": 5}}, "search": "The learned potential PET-MAD began 18 scans and 40 guesses with the bonds half made, tried tops in 112 further arrangements of the spectators, and refined the lowest. DFT tried 2 of its lowest paths, and a lower one may exist. Moves between sites, of the spectators too, are taken to be faster than the step.", "known_errors": ["Against 15 barriers of small molecules on Ru, Rh, Ir and NiAl, derived from measurements (three are those of functionals that match molecular beams, one of them RPBE), the mean absolute error was 0.41 eV (46% of the mean size) in rev-vdW-DF2, 0.50 (55%) in r²SCAN+rVV10, 0.35 (39%) in optB88-vdW and 0.16 (18%) in RPBE. On average rev-vdW-DF2 put the 7 from the gas 0.56 eV (77%) too low, the 5 splittings on the surface 0.29 eV (31%) too low and the 3 recombinations 0.28 eV (22%) too high. In rev-vdW-DF2, 29 differences between them of over 0.2 eV (0.87 on average) were 58% off, and 86% had the right sign. So rev-vdW-DF2 missed our pass mark (0.2 eV and 25%, with differences under 50% off and 85% right in sign). RPBE met it. Trends between faces are barely tested. No measured case had a halogen, a precursor or a large ligand, or was on Mo or a silicide.", "In all 26 whole reactions that were checked against tabulated enthalpies (of metal halides, carbonyls and RuO₄), all four methods put the way from the gaseous precursor to the film too far uphill, by a mean 1.6 to 1.9 eV a molecule (47% to 57% of the mean size). Their spread doesn't show this error, and how it's shared among the steps is unknown.", "That check is of clean faces. Among spectators only two values were checked, water's binding among O on Ru and CO's barrier to burning among O on Rh (with 0.44 of a layer, against the measured 0.5), and the mean absolute error was 0.18 eV (20% of the mean size) in rev-vdW-DF2, 0.33 (37%) in r²SCAN+rVV10, 0.18 (21%) in optB88-vdW and 0.27 (30%) in RPBE. These are too few for a pass.", "A lower arrangement may exist. A fragment that is no step's reactant has seldom had such a start.", "Of 161 random states and tops on covered faces, a search twice as long from another seed found one lower by over 0.1 eV for 29 (18%), by 1.12 eV at most, and only a higher one for 25. It found one for 1 of the 2 that had none.", "In 14 random cases with no spin in the narrower cells, VASP's r²SCAN+rVV10 gave the saddles' heights over their two ends within 0.008 eV of this program's on average (1.0% of their mean size), and 0.04 eV at worst."], "outcome": "The top is a saddle that was converged on DFT's forces, with a negative curvature along its mode. DFT relaxations from its two sides gave the structures before and after it. Those could stop at 0.05 eV/Å, so either may be a shelf and no true minimum. The Al–C distance is already 2.63 Å in the minimum before this saddle, which is past what counts as a bond. DFT also followed that first stretch, and its top lies 0.02 eV lower in rev-vdW-DF2.", "top_above_the_reactants_eV": {"covered": {"rev-vdW-DF2": 0.89, "r²SCAN+rVV10": 0.91, "optB88-vdW": 0.97, "RPBE": 1.61, "range": "0.72 eV, 66% of their mean size (0.08 eV without RPBE)"}, "clean": {"rev-vdW-DF2": 0.26, "r²SCAN+rVV10": 0.24, "optB88-vdW": 0.3, "RPBE": 0.31}}, "top_above_the_free_molecule_eV": {"covered": {"rev-vdW-DF2": 0.11, "r²SCAN+rVV10": 0.1, "optB88-vdW": -0.09, "RPBE": 2.31, "range": "2.40 eV, 368% of their mean size (0.20 eV without RPBE)", "signs": "differ"}, "clean": {"rev-vdW-DF2": -1.31, "r²SCAN+rVV10": -1.35, "optB88-vdW": -1.39, "RPBE": 0.68}}, "rise_of_the_top_from_the_clean_face_eV": {"rev-vdW-DF2": 1.42, "r²SCAN+rVV10": 1.45, "optB88-vdW": 1.29, "RPBE": 1.63, "range": "0.34 eV, 23% of their mean size (0.16 eV without RPBE)", "signs": "agree"}, "rates": {"about": "By transition-state theory, at kT/h over the highest in free energy of the top and the two sides, with no tunnelling, diffusion or count of equivalent paths. Where two fragments meet, a constant is per site, and is to be multiplied by both coverages. The adsorbate's atoms vibrate harmonically on a rigid slab, with imaginary modes and those under 50 cm⁻¹ raised to that, which understates the entropy of what is loosely bound. They leave out the layer's own vibrations and the entropy of its arrangements. The products apart have no energy here, so no rise to them is counted.", "°C": [200, 300, 400], "forward": {"rev-vdW-DF2_zero_point_change_to_the_top_eV": -0.01, "rev-vdW-DF2_prefactor_over_the_top_at_300_°C_per_s": "6.0e+11", "log10_rate_constant_per_s": {"rev-vdW-DF2": [2.4, 4.0, 5.2], "r²SCAN+rVV10": [2.1, 3.8, 5.0], "optB88-vdW": [1.5, 3.3, 4.6], "RPBE": [-5.4, -2.4, -0.3], "range": [7.8, 6.4, 5.5], "range_without_RPBE": [0.9, 0.7, 0.6]}}, "from_the_gas": {"about": "Of an ideal gas that is trapped at every collision, and then either leaves or takes this step, on 15 sites a nm². It assumes a free way to where the path begins, which may be a ready hole in the layer, so the real chance may be orders of magnitude lower.", "collisions_per_site_and_s_at_10_Pa": [5700.0, 5200.0, 4800.0], "log10_chance_per_collision_if_the_way_in_is_free": {"rev-vdW-DF2": [-8.7, -8.3, -8.0], "r²SCAN+rVV10": [-8.5, -8.2, -7.9], "optB88-vdW": [-6.5, -6.5, -6.5], "RPBE": [-32.1, -27.6, -24.5], "range": [25.6, 21.1, 18.0], "range_without_RPBE": [2.2, 1.8, 1.5]}}}, "in_rev-vdW-DF2": {"apart": {"Al(CH3CH(CH2)CH3)3*": "it lies clear of the slab; Al to a spectator's I"}, "along_the_path": {"before": {"eV_against_the_top_on_the_structures_mesh": -0.1, "parting_Al1–C15_Å": 2.63, "bonded": "C to 1 Al; Al to a spectator's I"}, "top": {"eV_against_the_top_on_the_structures_mesh": 0.0, "parting_Al1–C15_Å": 3.09, "bonded": "C to 1 Al; Al to a spectator's I"}, "after": {"eV_against_the_top_on_the_structures_mesh": -0.04, "parting_Al1–C15_Å": 3.5, "bonded": "C to 1 Al and 1 Sc; C to 1 Sc; H to 1 Sc; Al to a spectator's I"}}, "at_the_top": {"bonds_to_the_slab_Å": {"C15–Al(s)": [2.15]}, "own_bonds_Å": {"Al1–C2": 1.97, "C2–C5": 1.54, "C5–C7": 1.53, "C5–C11": 1.53, "C15–C18": 1.54, "C18–C20": 1.53, "C18–C24": 1.52, "Al1–C28": 1.97, "C28–C31": 1.54, "C31–C33": 1.53, "C31–C37": 1.53}, "bader_charge_e": -0.06, "bader_charges_e": {"Al1": 2.11, "C2": -0.71, "C5": 0.09, "C7": 0.02, "C11": 0.02, "C15": -0.63, "C18": 0.04, "C20": 0.02, "C24": -0.02, "C28": -0.69, "C31": 0.08, "C33": 0.03, "C37": 0.02}, "work_function_eV": {"the_layer_alone": 4.62, "with_it": 4.14}, "wavenumbers_cm-1": "27 40 40 46 55 62 64 75 84 98 109 116 126 142 151 179 184 222 236 243 248 257 271 285 299 318 351 368 376 382 406 421 483 503 550 622 633 670 677 794 800 805 900 901 904 924 926 936 939 942 944 956 986 995 1004 1016 1046 1088 1142 1144 1156 1163 1166 1172 1184 1186 1277 1297 1307 1309 1312 1318 1344 1348 1350 1361 1364 1368 1373 1380 1385 1387 1424 1426 1431 1438 1441 1443 1447 1451 1451 1455 1455 2734 2785 2808 2874 2885 2897 2906 2911 2914 2922 2926 2929 2929 2937 2968 2972 2972 2978 2988 2990 2991 2999 3001 3003 3003 3027 3041", "to_the_nearest_spectators_Å": ["Al1–I(l) 2.60", "H16–I(l) 2.79", "H25–I(l) 3.00"], "structure_Å": "Al1 0.00 0.00 4.38; C2 1.24 1.53 4.35; H3 2.22 1.03 4.50; H4 1.29 1.91 3.31; C5 1.11 2.69 5.34; H6 1.97 3.37 5.17; C7 1.19 2.23 6.80; H8 2.10 1.64 6.98; H9 0.32 1.59 7.05; H10 1.18 3.08 7.49; C11 -0.16 3.50 5.09; H12 -0.21 4.39 5.73; H13 -1.06 2.89 5.29; H14 -0.21 3.84 4.04; C15 -1.90 1.03 2.17; H16 -1.66 0.02 2.58; H17 -1.09 1.73 2.43; C18 -3.25 1.52 2.75; H19 -4.08 1.13 2.11; C20 -3.56 1.02 4.16; H21 -2.80 1.38 4.87; H22 -3.60 -0.08 4.22; H23 -4.54 1.41 4.50; C24 -3.32 3.04 2.78; H25 -4.30 3.40 3.10; H26 -3.09 3.53 1.81; H27 -2.55 3.43 3.46; C28 -1.11 -0.89 5.75; H29 -1.38 -0.16 6.54; H30 -2.06 -1.22 5.30; C31 -0.40 -2.10 6.38; H32 -0.22 -2.85 5.59; C33 -1.29 -2.77 7.44; H34 -0.81 -3.66 7.87; H35 -2.25 -3.08 7.00; H36 -1.50 -2.07 8.26; C37 0.95 -1.72 6.99; H38 1.46 -2.59 7.44; H39 0.83 -0.95 7.77; H40 1.64 -1.31 6.23; Al(s) -1.36 0.40 0.19; I(l) 0.85 -1.86 2.77; I(l) -3.44 -2.10 2.21; I(l) -7.01 4.41 2.32"}}, "notes": ["Al(CH3CH(CH2)CH3)3* is bound differently on the clean face (Al to 1 Al and 1 Sc; C to 1 Sc; H to 1 Sc), so the two faces' values are of unlike states.", "The two faces' tops are bound in unlike ways, so their difference includes a change of path.", "In RPBE the reactant lies above the free molecule at this structure, so barriers and rates from that state mean little there."], "doubts": ["The barrier to getting through the layer from the gas has no estimate here, and may be what limits this step.", "Some of these results are doubtful; see the notes after them."], "notes_on_the_results": {"doubts": ["On a rigid slab the saddle has no imaginary mode, so its lowest one is left out of the rates."]}, "run_times": ["a search for a fragment's layers with the learned potential PET-MAD (133 atoms): 2,016 s on 16 vCPUs (AMD EPYC).", "anneals by molecular dynamics, and relaxations with a learned potential, and not DFT (123 atoms): 58 s on one shared H100.", "relaxations with a learned potential, and not DFT (123 atoms): 1 s on one shared H100.", "rev-vdW-DF2 relaxation of a slab in our DFT code, 4 runs (123 atoms): 94 to 276 s each on 16 vCPUs (AMD EPYC, Intel Xeon).", "rev-vdW-DF2 single point on a slab in our DFT code, with a search for lower electronic states, 4 runs (123 to 163 atoms): 40 to 805 s each on 16 vCPUs (AMD EPYC, Intel Xeon).", "a search for a fragment's poses with the learned potential PET-MAD (152 atoms): 2,147 s on 16 vCPUs (Intel Xeon).", "a search for a step's saddles with the learned potential PET-MAD, 2 runs (152 to 163 atoms): 3,283 to 4,844 s each on 16 vCPUs (Intel Xeon).", "a search for a fragment's poses among spectators with the learned potential PET-MAD (163 atoms): 1,959 s on 16 vCPUs (Intel Xeon).", "rev-vdW-DF2 search for a saddle and its ends in our DFT code, with the learned potential PET-MAD choosing the steps, 2 runs (163 atoms): 2,018 to 5,291 s each on 16 vCPUs (Intel Xeon).", "r²SCAN+rVV10 single point on a slab in our DFT code, with a search for lower electronic states, 2 runs (123 to 163 atoms): 309 to 554 s each on 16 vCPUs (Intel Xeon).", "optB88-vdW single point on a slab in our DFT code, with a search for lower electronic states, 2 runs (123 to 163 atoms): 92 to 163 s each on 16 vCPUs (Intel Xeon).", "RPBE single point on a slab in our DFT code, with a search for lower electronic states, 2 runs (123 to 163 atoms): 39 to 125 s each on 16 vCPUs (AMD EPYC, Intel Xeon).", "rev-vdW-DF2 force constants of an adsorbate by finite differences in our DFT code, 7 runs (163 atoms): 1,021 to 4,921 s each on 16 vCPUs (AMD EPYC, Intel Xeon)."]}